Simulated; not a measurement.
{"formula": "SrLaMgTaO6", "space_group": "Pc", "property": "point defect", "of": {"defect": "Zr on La's site"}, "method": {"name": "r²SCAN supercell at one k-point, searched from several starting structures in PBEsol, corrected for its size, and set against HSE06's band edges", "program": "VASP 6.6.1, with our DFT code for the band edges and the permittivity, and pydefect 0.10.1 for the correction"}, "notes": ["Charges from +1 to −1 were calculated, in a supercell of 80 atoms whose images lie 11.3 Å apart. There, at one mean-value k-point, away from Γ, VASP relaxed twelve defect structures with PBEsol, and then, with r²SCAN, the best at each charge that the defect held. A relaxation stops, often at its first step in the second functional, once it is predicted to gain under 4 meV more in the first or 8 meV in the second, and that gain is counted. One that runs out of steps may have up to 50 meV left. The size correction (after Kumagai and Oba) uses a static permittivity of 23 to 25 by axis.", "The remaining notes are on the crystal's structure and ground state.", "In a wide-gap oxide of Ti, V, Nb, Ta, Mo or W, the gap in r²SCAN is typically 0 to 15% below the measured edge of absorption, by our tests."], "caution": "Some of these results are doubtful; see the notes after them.", "structure": {"cell": {"a": 5.629, "b": 5.666, "c": 9.751, "beta": 125.24}, "sites": [["Sr", "2a", 0, 0.2248, 0], ["La", "2a", 0.4856, 0.2854, 0.4982], ["Mg", "2a", 0.2448, 0.248, 0.7501], ["Ta", "2a", 0.7448, 0.247, 0.2497], ["O", "2a", 0.0004, 0.4804, 0.7882], ["O", "2a", 0.068, 0.0427, 0.2914], ["O", "2a", 0.4407, 0.4652, 0.2169], ["O", "2a", 0.5013, 0.0345, 0.7092], ["O", "2a", 0.5651, 0.2691, 0.0067], ["O", "2a", 0.9074, 0.2355, 0.4943]], "relaxed_in": "r²SCAN", "starting_structure": "a calculated one from the Materials Project"}, "values": {"host_band_gap_eV": 5.8, "stable_charges": [1, 0, -1], "transition_levels": [{"charges": "+1/0", "above_valence_band_eV": 4.74, "below_conduction_band_eV": 1.06, "kind": "electron localised at the defect"}, {"charges": "0/-1", "above_valence_band_eV": null, "below_conduction_band_eV": null}], "formation_energy_with_fermi_level_at_valence_band_top_eV": {"+1": -2.48, "0": 2.26, "-1": 7.46}, "formation_energy_with_fermi_level_in_mid_gap_eV": 0.42, "growth_for_these_energies": {"favours_the_defect": "most", "chemical_potentials_from_elements_at_0_K_eV": {"Zr": -2.07, "La": -2.77}, "in_equilibrium_with": ["elemental Ta", "solid Sr₃MgTa₂O₉ from our own calculations", "solid MgO from the Materials Project", "solid LaTaO₄ from the Materials Project", "solid La₂Zr₂O₇ from the Materials Project"]}, "unpaired_electrons": {"+1": 0, "0": 1, "-1": 0}, "capture_of_a_carrier": {"charge_before": 0, "captures": "hole", "zero_phonon_line_eV": 4.74, "relaxation_energy_eV": 1.02, "mean_phonon_energy_meV": 68, "huang_rhys_factor": 15.1, "classical_barrier_to_nonradiative_capture_eV": 3.37, "emission_peak_if_radiative_eV": 3.71, "emission_width_at_300_K_eV": 0.67}}, "ground_state": {"method": "r²SCAN", "program": "our DFT code", "energy_above_hull_meV_per_atom": 0, "magnetic_order": "none"}, "notes_on_the_results": {"notes": ["Aligned by the mean electrostatic potential, HSE06's valence-band top lies 0.75 eV below r²SCAN's, and its conduction-band bottom 0.41 eV above r²SCAN's, whose gap is 4.65 eV with the supercell's settings. These values leave out spin–orbit coupling, which narrows the ground state's gap by 0.04 eV. Unless it is said below, a deep level stays put while those edges move, so its depth changes by that edge's shift.", "At the level (+1/0) the electron is localised on a single Ta (one with 6 O neighbours). Its energy is taken from the orbital that it fills, in the distorted cell with that orbital empty, since r²SCAN would spread it out, and moves with the conduction-band bottom from r²SCAN to HSE06. The level (0/−1) isn't settled, since if the localised electron comes out too deep, it comes out too near the conduction band. The crossing (+1/−1) doesn't depend on that, and lies 4.97 eV above the valence-band top.", "At a charge of +1, it has 8 O at 2.13 to 3.03 Å, where La had 8 O at 2.41 to 2.86 Å. At a charge of −1, it has 5 O at 2.14 to 2.33 Å, where La had 8 O at 2.41 to 2.86 Å (of which 3 O are now 3.21 to 3.37 Å away), and lies 0.8 Å off the site. At a charge of 0 the defect has the localised electron. 63% of its orbital is on one Ta, with 9% on one La nearby. The Ta's 6 bonds to O, of 1.96 to 2.07 Å, lengthen by between 0.01 and 0.09 Å.", "At a charge of 0 the defect can capture a hole from the valence-band top, which frees 4.74 eV. The atoms then move, by 2.6 amu^½ Å in mass-weighted distance, and give 1.02 eV to phonons, so the emission peaks at 3.71 eV. Of that relaxation, 0.40 eV is the correction for the cell's size, mostly for the ions' polarisation beyond it. The motion and its forces are only those within the cell. By the forces that set off that motion, the phonons' mean energy is 68 meV, and so the Huang–Rhys factor is 15. That makes the band 0.62 eV wide at half its height in the cold, and 0.67 eV at 300 K. The two states' parabolas cross 3.4 eV up, which is the classical barrier to capture without light. Any error in HSE06's gap passes into these energies. Stiff modes rule the phonons' mean energy, so the Huang–Rhys factor is a lower bound. This isn't the light of a transition within Zr's own d or f shells, which wasn't calculated. The hole is taken from its band's edge, though by this method it first traps itself in this crystal, by 0.72 eV, which would lower the zero-phonon line by as much. In our tests in GaN, this method's emission peaks were 0.15 to 0.9 eV too low.", "Where Zr has a partly filled d or f shell, its levels are less sure, since r²SCAN misplaces such a shell. Much of the conduction-band bottom lies on La, whose 4f levels r²SCAN misplaces, so the defect's levels are less sure than usual.", "By this method an electron also traps itself in the perfect crystal, by 0.68 eV, so no more than the rest of its depth binds it to the defect.", "These numbers aren't settled, and are only for information. Counted from the valence-band top, the runs put the level (0/−1) at 5.20 eV.", "O₂ is taken as no richer than at 1000 K and 1 bar, and all else is at 0 K. With the Fermi level less than 2.48 eV above the valence-band top its energy is below zero, so it would form until it had pushed the Fermi level back.", "The charge 0 is stable by only 0.23 eV, which is within this method's error, so it may not be stable at all. Each charge's spin was chosen at a k-point that splits degenerate levels, and in PBEsol unless another came close there, so a higher one may be the true one. Only the nearest neighbours are listed, so longer bonds may be left out. In such a compound of Ta, HSE06's gap may be too wide as well as too narrow, and the levels' depths err with it. The edges' error also passes into the formation energies of charged states, and of those with a shallow or localised carrier."], "on_the_method": {"known_error": "Twenty donors' levels were 0.15 eV from measured ones on average, but the seven deeper than 0.1 eV were 0.4 off and the worst 1.4; formation energies were 0.5 eV off for Schottky and Frenkel pairs, nearly all in halides, and a like calculation of neutral oxygen vacancies was 0.8 eV off."}}, "run_times": {"this_property": ["Our DFT code, r²SCAN single point (20 atoms, 36 k-points): 13 s on 4 vCPUs (Intel Xeon).", "Our DFT code, HSE06 single point with band energies (20 atoms, 24 k-points, bands at 2 k-points): 91 s on 16 vCPUs (AMD EPYC).", "Our DFT code, r²SCAN single point with band energies (20 atoms, 80 k-points, bands at 4 k-points): 25 s on 4 vCPUs (Intel Xeon).", "Our DFT code, r²SCAN DFPT Γ-point phonons, permittivity and Born charges with their ground state (20 atoms, 36 k-points, further k-points of its own for the field's response): 65 s on 16 vCPUs (AMD EPYC).", "pydefect, finite-size charge corrections, 20 runs: 2 to 4 s each on 4 vCPUs, summing to 45 s.", "Its runs, timed or not, include those on the perfect crystal, and any on an element, but not those behind its hull of competing phases."]}}